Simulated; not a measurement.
{"formula": "La2Ni2Zn15", "space_group": "R-3m", "property": "plasma frequency and Fermi velocity", "method": {"name": "r²SCAN", "program": "The DFT code and BoltzTraP2 26.3.1", "known_error": "In our tests on 28 metals, its plasma frequencies missed the measured ones by 13% in the median and were mostly too high, most of all in the magnets Fe and FeSn, at 1.7 and 2.6 times the measured."}, "notes": ["BoltzTraP2 interpolated the bands from 3984 irreducible k-points. The sums over the Fermi surface are at 300 K, without spin–orbit coupling. The plasma frequency is Drude's, unscreened. All electrons are taken to have one mean free path λ, which isn't calculated. Correlations that make electrons heavier are left out."], "structure": {"cell": {"a": 8.93, "c": 13.062}, "sites": [["La", "6c", 0, 0, 0.3364], ["Ni", "6c", 0, 0, 0.1018], ["Zn", "9d", 0.5, 0, 0.5], ["Zn", "18f", 0.2774, 0, 0], ["Zn", "18h", 0.1651, 0.8349, 0.1784]], "relaxed_in": "r²SCAN", "starting_structure": "a calculated one from the Alexandria database"}, "values": {"plasma_frequency_eV": 3.4, "rms_fermi_velocity_1e5_m_per_s": 4.08, "resistivity_times_mean_free_path_1e-16_ohm_m2": 19.0, "lowest_plasma_frequency_eV": 3.12, "highest_plasma_frequency_eV": 3.92, "resistivity_times_mean_free_path_along_best_axis_1e-16_ohm_m2": 14.8, "resistivity_times_mean_free_path_along_worst_axis_1e-16_ohm_m2": 22.1}, "ground_state": {"method": "r²SCAN", "program": "dft", "energy_above_hull_meV_per_atom": 49, "magnetic_order": "none"}, "notes_on_the_results": {"notes": ["The plasma frequency is 3.12 eV in the ab plane and 3.92 along c, with a root mean square of 3.40. On their own k-mesh, these sums have 0.42 states per eV and atom at the Fermi level.", "The resistivity times λ is 22.1 × 10⁻¹⁶ Ω m² in the ab plane and 14.8 along c, with a harmonic mean of 19.0."]}, "run_times": {"this_property": ["r²SCAN single point with band energies, 14 runs (19 atoms, 175 k-points): from 9 s (bands at 44 k-points) to 2.5 min (bands at 1,328 k-points) on 16 vCPUs, summing to 17 min.", "BoltzTraP2, band interpolation and Boltzmann transport, 5 runs (19 atoms): from 3 s (7 bands, 44 irreducible k-points) to 17 s (8 bands, 1,572 irreducible k-points) on 4 vCPUs (AMD EPYC), summing to 32 s.", "BoltzTraP2, band interpolation and Boltzmann transport (19 atoms, 8 bands, 3,984 irreducible k-points): 65 s on 32 vCPUs (AMD EPYC).", "Together these used 5.1 vCPU-hours."]}}